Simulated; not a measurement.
{"formula": "BaMgAg2Zn2", "space_group": "P-3m1", "property": "plasma frequency and Fermi velocity", "method": {"name": "r²SCAN", "program": "The DFT code and BoltzTraP2 26.3.1", "known_error": "In our tests on 28 metals, its plasma frequencies missed the measured ones by 13% in the median and were mostly too high, most of all in the magnets Fe and FeSn, at 1.7 and 2.6 times the measured."}, "notes": ["BoltzTraP2 interpolated the bands from 415 irreducible k-points. The sums over the Fermi surface are at 300 K, without spin–orbit coupling. The plasma frequency is Drude's, unscreened. All electrons are taken to have one mean free path λ, which isn't calculated. Correlations that make electrons heavier are left out."], "values": {"plasma_frequency_eV": 5.2, "rms_fermi_velocity_1e5_m_per_s": 7.14, "resistivity_times_mean_free_path_1e-16_ohm_m2": 14.2, "lowest_plasma_frequency_eV": 2.63, "highest_plasma_frequency_eV": 6.09, "resistivity_times_mean_free_path_along_best_axis_1e-16_ohm_m2": 11.0, "resistivity_times_mean_free_path_along_worst_axis_1e-16_ohm_m2": 35.4}, "structure": {"cell": {"a": 4.58, "c": 7.675}, "sites": [["Ba", "1a", 0, 0, 0], ["Mg", "1b", 0, 0, 0.5], ["Ag", "2d", "1/3", "2/3", 0.3262], ["Zn", "2d", "1/3", "2/3", 0.6824]], "relaxed_in": "r²SCAN", "starting_structure": "a calculated one from the Alexandria database"}, "ground_state": {"method": "r²SCAN", "program": "dft", "energy_above_hull_meV_per_atom": 34, "magnetic_order": "none"}, "notes_on_the_results": {"notes": ["The plasma frequency is 6.09 eV in the ab plane and 2.63 along c, with a root mean square of 5.20. On their own k-mesh, these sums have 0.47 states per eV and atom at the Fermi level.", "The resistivity times λ is 11.0 × 10⁻¹⁶ Ω m² in the ab plane and 35.4 along c, with a harmonic mean of 14.2."]}, "run_times": {"this_property": ["r²SCAN single point with band energies, 2 runs (6 atoms, 375 k-points): 13 s (bands at 72 k-points) and 23 s (bands at 184 k-points) on 4 vCPUs (AMD EPYC).", "r²SCAN single point with band energies, 3 runs (6 atoms, 375 k-points): from 10 s (bands at 320 k-points) to 11 s (bands at 415 k-points) on 16 vCPUs (AMD EPYC), summing to 31 s.", "BoltzTraP2, band interpolation and Boltzmann transport, 3 runs (6 atoms, 5 bands): from 9 s (72 irreducible k-points) to 12 s (415 irreducible k-points) on 4 vCPUs (AMD EPYC), summing to 31 s.", "Together these used 13 vCPU-minutes."]}}